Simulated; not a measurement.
{"material": "amorphous In₆₈Ga₂₅Al₇ oxide", "family": "amorphous oxide semiconductors", "design": {"base": "In", "second": "Ga", "second_percent": 25, "third": "Al", "third_percent": 7, "fourth": null, "fourth_percent": 0}, "nominal_atomic_percent": {"Al": 2.8, "Ga": 10.0, "In": 27.2, "O": 60.0}, "method": "One cell of this glass, which learned potentials quenched from the melt and DFT then relaxed. One cell's values scatter about the glass's. Springs kept the hot anions from pairing. So fast a quench leaves more disorder than a real glass has, and the composition may really crystallise or unmix. VASP then calculated the cells in r²SCAN+rVV10 at one k-point, without spin. A cell counts as relaxed if no force is over 0.15 eV/Å. A learned potential proposes how the ions follow a strain or a field, and directions in which it slides are pinned. That can leave one cell's modulus a fifth too high. The moduli are Voigt's averages, an upper bound. Neighbours are counted within 1.32 times the cation's usual distance to its three nearest anions, and their means are over the cations. The mean bond length averages each kind of bond's median. The formation energy is from the elements' crystals and molecules, whose runs had their own cutoff and k-meshes, with no correction. The electrons' responses are plain r²SCAN's. The spectrum is of independent electrons on a finer mesh, with the empty bands raised by HSE06's shift. Tauc's line is fitted where α is 30,000 to 200,000 per cm, and no gap is given where it ends well below the cells' lowest transitions. The index is at 633 nm, from ε∞ in a finite field, with that spectrum's dispersion.", "check_against_measurements": {"summary": "Against measurements on dense films and bulk glasses of oxides and oxynitrides, this method's mean error, and its root-mean-square error in a change, were: density 1% low and 5% (45 cases); Young's modulus 18% low and 21% (29 cases); index 1% high and 3% (34 cases); dielectric constant κ 3% low and 37% (76 cases); Tauc gap 13% low and 23% (31 cases, and 1 with no value). Over amorphous materials of all sorts, they were 1% high and 2% for 50 bond lengths, and 1% high and 13% for 53 coordination numbers. No formation energy or thermal conductivity was compared.", "properties": {"density": {"bar": "met", "least_change_taken_as_resolved": "12%"}, "Young's modulus": {"bar": "missed, with an error in a change of 21% (23% among films), against a bar of 11% and 64% for predicting no change", "least_change_taken_as_resolved": "26%"}, "refractive index": {"bar": "missed, with an error in a change of 4.1% among films, against a bar of 3.5% and 19% for predicting no change", "least_change_taken_as_resolved": "7%"}, "dielectric constant κ": {"bar": "missed, with an error in a change of 37% (45% among films), against a bar of 15% and 90% for predicting no change", "least_change_taken_as_resolved": "57%"}, "mean bond length": {"bar": "missed, with an error in a change of 2.7% among films, against a bar of 2% and 22% for predicting no change", "least_change_taken_as_resolved": "4%"}, "mean coordination number": {"bar": "missed, with an error in a change of 13% (15% among films), against a bar of 10% and 69% for predicting no change", "least_change_taken_as_resolved": "17%"}}}, "atoms_in_the_cell": {"Al": 3, "Ga": 10, "In": 27, "O": 60}, "density_g_per_cm3": 6.427, "youngs_modulus_gpa": 101.751, "mean_coordination": 5.525, "mean_bond_length_angstrom": 2.089, "formation_energy_ev_per_atom": -1.951, "bulk_modulus_gpa": 108.792, "shear_modulus_gpa": 37.85, "failures": [], "structure_from_the_learned_potential": {"cubic_cell_side_angstrom": 10.812, "positions_angstrom": {"Al": [[4.722, 7.229, 2.471], [10.193, 9.536, 1.874], [8.508, 9.723, 9.998]], "Ga": [[8.964, 1.468, 0.558], [2.572, 4.598, 10.791], [4.143, 9.31, 5.194], [10.737, 5.388, 7.558], [3.675, 1.421, 4.754], [3.817, 10.212, 1.92], [7.805, 4.474, 6.529], [5.522, 3.488, 8.466], [5.613, 4.583, 0.929], [1.8, 7.216, 1.359]], "In": [[7.368, 8.857, 4.32], [2.759, 4.243, 7.007], [9.184, 8.672, 7.376], [8.527, 4.004, 9.701], [3.276, 0.792, 7.708], [1.602, 8.075, 7.536], [10.377, 4.426, 2.036], [1.265, 1.631, 2.032], [10.634, 3.463, 5.194], [9.904, 6.734, 4.398], [2.297, 6.689, 4.626], [6.076, 9.341, 7.747], [1.161, 10.265, 10.295], [3.598, 4.258, 3.142], [10.06, 0.709, 7.682], [7.023, 4.382, 3.691], [5.679, 0.743, 10.262], [0.738, 2.925, 9.345], [8.025, 7.232, 1.726], [5.007, 6.485, 6.27], [4.025, 7.918, 10.043], [6.743, 6.503, 9.426], [0.819, 10.096, 4.977], [6.267, 1.277, 2.866], [10.252, 6.845, 10.301], [9.212, 1.165, 3.922], [6.715, 1.309, 6.131]], "O": [[8.216, 0.867, 2.142], [10.483, 7.257, 8.3], [3.894, 3.916, 1.029], [2.484, 0.298, 1.013], [5.364, 5.498, 2.735], [1.168, 3.449, 0.726], [4.713, 1.901, 8.927], [1.428, 0.946, 8.733], [8.611, 7.821, 5.634], [9.61, 2.173, 9.14], [1.529, 6.069, 6.857], [9.551, 5.147, 6.114], [5.446, 6.49, 0.31], [10.508, 4.87, 9.354], [2.731, 2.368, 3.43], [4.022, 7.866, 3.983], [2.824, 6.203, 2.505], [9.196, 8.481, 3.055], [4.292, 10.618, 3.7], [0.532, 5.154, 4.019], [0.227, 9.582, 6.861], [7.386, 0.139, 4.472], [3.248, 2.336, 6.339], [3.313, 7.986, 6.36], [2.385, 8.985, 9.192], [8.662, 5.583, 2.99], [10.515, 0.439, 0.772], [2.56, 3.85, 9.131], [2.704, 10.651, 5.632], [3.554, 5.106, 5.119], [7.924, 5.349, 8.182], [0.663, 3.578, 7.119], [8.013, 10.633, 7.233], [0.061, 10.676, 3.176], [6.375, 8.045, 2.64], [0.109, 6.3, 1.34], [6.466, 3.263, 2.036], [5.035, 0.058, 6.702], [7.742, 0.465, 10.305], [10.588, 2.651, 3.185], [0.78, 8.025, 4.522], [5.037, 9.775, 9.512], [5.247, 7.388, 8.289], [4.674, 4.85, 7.654], [10.029, 9.969, 9.174], [9.094, 3.287, 0.743], [6.998, 2.951, 7.403], [5.436, 2.199, 4.564], [9.036, 8.796, 0.566], [6.645, 5.411, 5.457], [7.7, 8.498, 8.963], [10.452, 1.23, 5.663], [5.296, 0.341, 1.358], [0.832, 8.774, 1.068], [5.863, 8.513, 5.777], [8.286, 3.036, 4.933], [6.367, 4.039, 10.058], [2.392, 6.448, 10.539], [3.763, 8.431, 1.352], [8.324, 6.113, 10.808]]}}, "structure_relaxed_by_dft": {"cubic_cell_side_angstrom": 10.772, "positions_angstrom": {"Al": [[4.75, 7.148, 2.326], [10.152, 9.544, 1.894], [8.449, 9.718, 10.014]], "Ga": [[8.938, 1.501, 0.508], [2.578, 4.563, 0.059], [4.112, 9.231, 5.098], [10.695, 5.329, 7.515], [3.648, 1.386, 4.811], [3.779, 10.132, 1.904], [7.785, 4.487, 6.523], [5.52, 3.519, 8.465], [5.602, 4.55, 0.945], [1.831, 7.212, 1.371]], "In": [[7.348, 8.814, 4.301], [2.786, 4.209, 7.033], [9.097, 8.666, 7.382], [8.521, 4.042, 9.659], [3.366, 0.709, 7.789], [1.528, 8.036, 7.325], [10.346, 4.436, 2.03], [1.25, 1.619, 2.04], [0.041, 3.413, 5.159], [9.876, 6.695, 4.454], [2.314, 6.6, 4.52], [6.037, 9.397, 7.661], [1.136, 10.217, 10.249], [3.707, 4.104, 3.213], [10.025, 0.728, 7.665], [7.015, 4.31, 3.664], [5.606, 0.733, 10.231], [0.783, 2.883, 9.34], [8.095, 7.209, 1.739], [5.008, 6.458, 6.253], [3.886, 7.892, 9.899], [6.707, 6.52, 9.44], [0.808, 10.104, 4.979], [6.236, 1.218, 2.809], [10.352, 6.796, 10.216], [9.155, 1.191, 3.904], [6.738, 1.413, 6.043]], "O": [[8.216, 0.833, 2.1], [10.4, 7.205, 8.198], [3.905, 3.807, 1.074], [2.514, 0.337, 0.98], [5.392, 5.43, 2.739], [1.156, 3.435, 0.761], [4.692, 1.98, 8.964], [1.442, 0.919, 8.713], [8.531, 7.748, 5.664], [9.58, 2.163, 9.163], [1.542, 5.98, 6.832], [9.548, 5.014, 6.038], [5.351, 6.491, 0.381], [10.513, 4.832, 9.325], [2.574, 2.348, 3.559], [3.964, 7.855, 3.816], [2.858, 6.081, 2.429], [9.232, 8.449, 3.12], [4.252, 10.602, 3.667], [0.594, 5.167, 3.997], [0.153, 9.613, 6.842], [7.32, 0.134, 4.418], [3.245, 2.283, 6.412], [3.333, 7.894, 6.29], [2.169, 8.802, 9.125], [8.653, 5.544, 3.016], [10.505, 0.481, 0.768], [2.593, 3.839, 9.147], [2.714, 10.54, 5.664], [3.58, 5.049, 5.117], [7.933, 5.419, 8.144], [0.687, 3.506, 7.136], [7.988, 10.618, 7.159], [0.081, 10.666, 3.174], [6.39, 7.98, 2.607], [0.087, 6.334, 1.368], [6.475, 3.185, 1.975], [5.094, 0.181, 6.569], [7.668, 0.504, 10.227], [10.512, 2.675, 3.182], [0.802, 7.967, 4.777], [4.647, 9.97, 9.195], [5.227, 7.434, 8.298], [4.68, 4.896, 7.666], [9.959, 9.928, 9.165], [9.044, 3.325, 0.749], [7.006, 2.98, 7.429], [5.316, 2.292, 4.414], [8.974, 8.855, 0.646], [6.62, 5.376, 5.423], [7.572, 8.555, 8.984], [10.427, 1.262, 5.635], [5.371, 0.107, 1.327], [0.848, 8.784, 1.126], [5.819, 8.482, 5.727], [8.105, 2.904, 4.918], [6.371, 4.161, 10.019], [2.307, 6.395, 10.486], [3.696, 8.374, 1.251], [8.357, 6.163, 10.735]]}}, "run_times": ["melt and quench on the learned potential PET-MAD-S 1.6 (with VASP's single points, to correct its pressure), 6 runs (100 atoms): 2,216 to 3,897 s each on 16 vCPUs (AMD EPYC, Intel Xeon).", "r²SCAN+rVV10 relaxation in VASP, 6 runs (100 atoms): 710 to 5,555 s each on 16 vCPUs (AMD EPYC, Intel Xeon).", "r²SCAN response to a field in VASP, 4 runs (100 atoms): 1,233 to 2,088 s each on 16 vCPUs (AMD EPYC, Intel Xeon).", "r²SCAN+rVV10 force constants in VASP, 4 runs (100 atoms): 1,827 to 2,359 s each on 16 vCPUs (AMD EPYC, Intel Xeon).", "r²SCAN+rVV10 elastic constants in VASP, 5 runs (100 atoms): 2,617 to 3,180 s each on 16 vCPUs (AMD EPYC, Intel Xeon).", "HSE06 levels in VASP, 4 runs (100 atoms): 231 to 424 s each on 16 vCPUs (AMD EPYC).", "r²SCAN optical spectrum in VASP, 4 runs (100 atoms): 1,531 to 2,348 s each on 16 vCPUs (AMD EPYC, Intel Xeon).", "r²SCAN+rVV10 elastic constants in VASP, with no result: 3,453 s on 16 vCPUs (AMD EPYC)."]}